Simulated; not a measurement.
{"formula": "LuTa3O9", "space_group": "P2_1/m", "property": "electronic permittivity and Born charges", "method": {"name": "HSE06 perturbation theory, with the ions held, on the structure from r²SCAN", "program": "dft", "known_error": "In our tests of HSE06 on 19 crystals without moments, the electronic permittivity was typically 2% from the measured one, and at worst 35% too low."}, "notes": ["Those differ slightly, which adds to the error of any difference between the runs, and can by itself fail a check.", "The indices and the reflectance, at normal incidence, hold well below the gap and above the vibrations, and the polarisability is by Clausius and Mossotti's relation. A single permittivity is a mean over directions, and the single index and the reflectance follow from the mean electronic permittivity. The principal indices are listed lowest first, and the birefringence is their spread.", "Tensors have x along a and y in the plane of a and b, and a Born tensor is that of the atom at its site's listed position, with a row for each direction of the field. An element's sites are numbered in the structure's order.", "The values leave out spin–orbit coupling.", "The remaining notes are on the crystal's structure and ground state.", "In a wide-gap oxide of Ti, V, Nb, Ta, Mo or W, the gap in r²SCAN is typically 0 to 15% below the measured edge of absorption, by our tests."], "caution": "Some of these results are doubtful; see the notes after them.", "values": {"electronic_permittivity": 4.56, "refractive_index": 2.14, "principal_refractive_indices": [2.092, 2.136, 2.178], "birefringence": 0.086, "reflectance_below_the_gap": 0.131, "electronic_polarisability_Å3_per_formula_unit": 20.5, "electronic_permittivity_tensor": [[4.48, 0, 0.09], [0, 4.75, 0], [0.09, 0, 4.46]], "born_charges_e": [{"site": "Lu", "mean": 3.99, "tensor": [[4.69, 0, 0.45], [0, 3.78, 0], [0.23, 0, 3.5]]}, {"site": "Ta1", "mean": 8.0, "tensor": [[7.26, -1.39, -0.83], [1.55, 8.95, -0.29], [1.62, -0.06, 7.79]]}, {"site": "Ta2", "mean": 6.56, "tensor": [[6.26, 0.26, 0.46], [-1.01, 6.87, -0.38], [-0.51, -0.08, 6.55]]}, {"site": "O1", "mean": -3.19, "tensor": [[-1.45, 0, 0.23], [0, -6.74, 0], [-0.11, 0, -1.38]]}, {"site": "O2", "mean": -2.79, "tensor": [[-1.8, 0, -0.52], [0, -4.82, 0], [-0.52, 0, -1.75]]}, {"site": "O3", "mean": -2.75, "tensor": [[-2.01, 0, 0.27], [0, -4.91, 0], [0.46, 0, -1.34]]}, {"site": "O4", "mean": -2.82, "tensor": [[-3.46, 0.28, 1.58], [0.46, -1.71, 0.33], [1.39, 0.34, -3.3]]}, {"site": "O5", "mean": -2.63, "tensor": [[-2.74, 0.29, 0.36], [0.29, -2.04, -0.29], [0.68, -0.23, -3.12]]}, {"site": "O6", "mean": -2.73, "tensor": [[-3.4, -0.11, -2.19], [0, -1.26, 0.12], [-2.41, 0.08, -3.55]]}]}, "structure": {"cell": {"a": 5.192, "b": 7.406, "c": 8.219, "beta": 92.52}, "sites": [["Lu", "2e", 0.0325, 0.25, 0.4344], ["Ta", "2a", 0, 0, 0], ["Ta", "4f", 0.4715, 0.0079, 0.6968], ["O", "2e", 0.1049, 0.25, 0.9771], ["O", "2e", 0.3269, 0.25, 0.651], ["O", "2e", 0.4158, 0.25, 0.313], ["O", "4f", 0.1443, 0.5673, 0.7829], ["O", "4f", 0.2557, 0.5461, 0.4669], ["O", "4f", 0.3292, 0.5588, 0.1187]], "relaxed_in": "r²SCAN", "starting_structure": "a calculated one from the Materials Project"}, "ground_state": {"method": "r²SCAN", "program": "dft", "energy_above_hull_meV_per_atom": 5, "magnetic_order": "none"}, "notes_on_the_results": {"notes": ["The field's k-mesh was a little too coarse. So HSE06's response is corrected by two thirds of the change that r²SCAN shows from that mesh to a converged one, since HSE06's electronic permittivity changed by about that share in our tests. Uncorrected, the mean electronic permittivity is 4.53.", "The structure's stability wasn't tested in HSE06. In r²SCAN a vibration at Γ is imaginary, at 28i cm⁻¹.", "The remaining notes are on the crystal's structure and ground state.", "Learned potentials relaxed some other structures of this formula and put them higher, and DFT didn't calculate them, so one may still be lower."]}, "run_times": {"this_property": ["HSE06 single point (26 atoms, 12 k-points): 21 s on 16 vCPUs (AMD EPYC).", "HSE06 DFPT permittivity and Born charges with their ground state (26 atoms, 12 k-points): 12 min on 16 vCPUs (AMD EPYC).", "r²SCAN DFPT permittivity and Born charges with their ground state (26 atoms, 12 k-points): 71 s on 16 vCPUs (AMD EPYC).", "r²SCAN DFPT permittivity and Born charges with their ground state (26 atoms, 36 k-points, further k-points of its own for the field's response): 37 s on 16 vCPUs (AMD EPYC).", "Together these used 3.8 vCPU-hours."]}}